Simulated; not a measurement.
{"material": "ScGa on Si(001)", "family": "metallic compounds on silicon and germanium", "design": {"semiconductor": "Si", "face": "(001)", "contact": "ScGa"}, "name": "ScGa on Si(001)", "semiconductor": "Si", "semiconductor_face": "(001)", "contact": "ScGa", "contact_structure": "relaxed from COD 2310243", "contact_space_group": "Cmcm", "spin": "none, so any magnetic order is left out", "terminating_element": null, "segregated_element": null, "method": "Periodic cells of alternating semiconductor and contact, each with two interfaces and its own orientation of the contact, which takes the strain. The learned potential PET-MAD chose each cell's endings and arrangement. Our DFT code then relaxed all but the semiconductor's middle in r²SCAN (PAW, 480 eV). A barrier joins r²SCAN's Fermi level to the bulk's HSE06 band edges through the electrostatic potential in that middle, with spin–orbit coupling in the valence edge. It and the interface energy are means of the cell's two interfaces. The interface energy is against the bulk semiconductor and the strained contact, whose strain energy is the learned potential's, at the chemical potentials given, which are in the middle of any range that is left free, and against the pure element for any added atoms. That with no reservoir has each cell at the potentials that favour it least, of those that the two crystals allow. A relaxation has settled once its forces are under 0.12 eV/Å and the next step promises under 0.03 eV, or once they are under 0.35 eV/Å and two steps have gained under 0.03 eV.", "check_against_measurements": {"summary": "This method failed its comparison with measurements on such contacts. Against published barriers of 12 compound contacts on Si and Ge, half of them sputtered nitrides and most with one reading, it was 0.30 eV off (root mean square). The difference between two contacts was 0.36 eV off, which is worse than the 0.26 eV of predicting none, and had the right sign in only 7 of 18 pairs that differ by 0.2 eV or more. Three of the nitrides, including the worst miss, had an amorphous layer at the interface, which the calculation lacks, but it fails without them too. SiGe and interface energies are unchecked. So these values are this method's, and aren't known to be a real contact's.", "properties": {}}, "notes": ["every interface is clean and at 0 K; the search lets the outer 3 to 4 Å of each crystal mix, which for a reactive metal can take up most or all of the contact, as that may be only 11 Å thick", "the search is short and can miss the lowest arrangement, and the barriers have no image lowering or band bending", "the k-mesh is shifted to leave out the zone's centre, so states at a band's very edge aren't sampled; a negative barrier means that the Fermi level lies in the band, and its size is rough", "VASP supplied the band edges' small steps from the k-mesh to the true extrema, and the spin–orbit shift"], "caution": "Some of these results are doubtful; see the notes after them.", "electron_barrier_eV": 0.05, "hole_barrier_eV": 1.07, "hse06_band_gap_eV": 1.12, "interface_energy_J_per_m2": -0.44, "interface_energy_with_no_reservoir_J_per_m2": 0.51, "values_are": "means over the cells", "cells_without_a_result": 0, "barrier_standard_error_eV": 0.14, "barrier_standard_error_is": "from the 0.14 eV by which such a contact's cells usually scatter", "chemical_potentials_against_the_elements_eV": {"Si": 0.0, "Sc": -0.7, "Ga": -0.7}, "cells": [{"contact_face": "(010)", "contact_strains_percent": [-0.6, -5.0], "area_angstrom2": 59.2, "formula": "Ga16Sc26Si64", "electron_barrier_eV": 0.05, "hole_barrier_eV": 1.07, "interface_energy_J_per_m2": -0.44, "k_mesh": [4, 4, 1], "largest_force_eV_per_angstrom": 0.045, "relaxation_settled": true, "thickest_mixed_layer_angstrom": 2.3, "contact_atoms": 42, "contact_atoms_over_3.6_angstrom_from_the_semiconductors": 24, "structure_from_the_learned_potential": {"lattice_angstrom": [[7.693, 0.0, 0.0], [0.0, 7.693, 0.0], [1.906, 2.52, 35.056]], "species": ["Ga", "Ga", "Ga", "Ga", "Sc", "Sc", "Sc", "Sc", "Sc", "Sc", "Sc", "Sc", "Si", "Si", "Si", "Si", "Si", "Si", "Si", "Si", "Sc", "Sc", "Si", "Si", "Si", "Si", "Si", "Si", "Si", "Si", "Si", "Si", "Si", "Si", "Si", "Si", "Si", "Si", "Si", "Si", "Si", "Si", "Si", "Si", "Si", "Si", "Si", "Si", "Si", "Si", "Si", "Si", "Si", "Si", "Si", "Si", "Si", "Si", "Si", "Si", "Si", "Si", "Si", "Si", "Si", "Si", "Si", "Si", "Si", "Si", "Si", "Si", "Si", "Si", "Si", "Si", "Si", "Si", "Sc", "Sc", "Sc", "Sc", "Sc", "Sc", "Sc", "Sc", "Ga", "Ga", "Ga", "Ga", "Ga", "Ga", "Ga", "Ga", "Sc", "Sc", "Sc", "Sc", "Sc", "Sc", "Sc", "Sc", "Ga", "Ga", "Ga", "Ga"], "cartesian_positions_angstrom": [[1.934, 5.159, -14.496], [5.78, 5.159, -14.496], [1.934, 1.335, -14.483], [5.78, 1.335, -14.483], [3.856, 7.095, -13.838], [0.01, 7.095, -13.838], [0.01, 3.247, -13.755], [3.856, 3.247, -13.755], [5.779, 1.387, -11.612], [1.932, 1.387, -11.612], [5.779, 5.13, -11.634], [1.932, 5.13, -11.634], [3.856, 7.108, -11.114], [0.01, 7.108, -11.114], [3.857, 3.282, -10.869], [0.01, 3.282, -10.869], [5.779, 7.059, -9.737], [1.932, 7.059, -9.737], [1.936, 3.266, -9.399], [5.782, 3.266, -9.399], [3.854, 1.159, -8.818], [0.007, 1.159, -8.818], [1.925, 6.896, -7.403], [5.771, 6.896, -7.403], [5.772, 4.44, -7.374], [1.926, 4.44, -7.374], [3.849, 3.88, -6.129], [3.847, -0.036, -6.174], [0.002, 3.88, -6.129], [0.001, -0.036, -6.174], [3.846, 5.77, -4.76], [3.846, 1.923, -4.76], [0.0, 5.77, -4.76], [0.0, 1.923, -4.76], [5.77, 1.923, -3.4], [5.77, 5.77, -3.4], [1.923, 1.923, -3.4], [1.923, 5.77, -3.4], [5.77, 3.846, -2.04], [5.77, 7.693, -2.04], [1.923, 3.846, -2.04], [1.923, 7.693, -2.04], [0.0, 0.0, -0.68], [0.0, 3.846, -0.68], [3.846, 0.0, -0.68], [3.846, 3.846, -0.68], [0.0, 1.923, 0.68], [0.0, 5.77, 0.68], [3.846, 1.923, 0.68], [3.846, 5.77, 0.68], [1.923, 5.77, 2.04], [1.923, 1.923, 2.04], [5.77, 5.77, 2.04], [5.77, 1.923, 2.04], [1.923, 7.693, 3.4], [1.923, 3.846, 3.4], [5.77, 7.693, 3.4], [5.77, 3.846, 3.4], [3.846, 3.846, 4.76], [3.846, 0.0, 4.76], [0.0, 3.846, 4.76], [0.0, 0.0, 4.76], [3.844, 5.769, 6.117], [3.844, 1.923, 6.117], [7.69, 5.769, 6.119], [7.69, 1.923, 6.118], [5.766, 5.768, 7.466], [1.921, 5.768, 7.466], [1.922, 1.921, 7.466], [5.766, 1.921, 7.466], [1.923, 3.844, 8.822], [5.769, 7.69, 8.822], [1.923, 7.69, 8.822], [5.769, 3.844, 8.822], [3.845, 7.69, 10.3], [3.845, 3.843, 10.3], [7.692, 7.69, 10.3], [7.692, 3.843, 10.3], [5.769, 1.921, 10.898], [1.922, 1.921, 10.898], [5.769, 5.767, 10.896], [1.922, 5.767, 10.896], [3.844, 7.69, 13.072], [3.844, 3.843, 13.072], [7.69, 7.69, 13.072], [7.69, 3.843, 13.072], [5.767, 1.92, 13.748], [1.92, 1.919, 13.748], [5.767, 5.765, 13.745], [1.92, 5.765, 13.745], [7.69, 5.767, 15.375], [7.69, 1.921, 15.38], [3.843, 5.767, 15.375], [3.843, 1.921, 15.38], [5.766, 3.846, 16.034], [5.766, -0.002, 16.032], [1.919, 3.846, 16.034], [1.919, -0.002, 16.032], [7.687, 5.767, 18.282], [7.687, 1.922, 18.29], [3.84, 5.767, 18.282], [3.84, 1.922, 18.29], [5.764, 3.853, 18.942], [5.764, 7.68, 18.937], [1.917, 3.853, 18.942], [1.917, 7.68, 18.937]]}, "structure_relaxed_in_r2scan": {"lattice_angstrom": [[7.693, 0.0, 0.0], [0.0, 7.693, 0.0], [1.909, 2.535, 35.082]], "species": ["Ga", "Ga", "Ga", "Ga", "Sc", "Sc", "Sc", "Sc", "Sc", "Sc", "Sc", "Sc", "Si", "Si", "Si", "Si", "Si", "Si", "Si", "Si", "Sc", "Sc", "Si", "Si", "Si", "Si", "Si", "Si", "Si", "Si", "Si", "Si", "Si", "Si", "Si", "Si", "Si", "Si", "Si", "Si", "Si", "Si", "Si", "Si", "Si", "Si", "Si", "Si", "Si", "Si", "Si", "Si", "Si", "Si", "Si", "Si", "Si", "Si", "Si", "Si", "Si", "Si", "Si", "Si", "Si", "Si", "Si", "Si", "Si", "Si", "Si", "Si", "Si", "Si", "Si", "Si", "Si", "Si", "Sc", "Sc", "Sc", "Sc", "Sc", "Sc", "Sc", "Sc", "Ga", "Ga", "Ga", "Ga", "Ga", "Ga", "Ga", "Ga", "Sc", "Sc", "Sc", "Sc", "Sc", "Sc", "Sc", "Sc", "Ga", "Ga", "Ga", "Ga"], "cartesian_positions_angstrom": [[1.932, 5.139, -14.517], [5.779, 5.139, -14.517], [1.932, 1.323, -14.523], [5.778, 1.323, -14.523], [3.855, 7.077, -13.866], [0.009, 7.077, -13.866], [0.009, 3.227, -13.775], [3.855, 3.227, -13.775], [5.777, 1.358, -11.639], [1.931, 1.358, -11.639], [5.777, 5.115, -11.692], [1.931, 5.115, -11.692], [3.854, 7.078, -11.159], [0.008, 7.078, -11.159], [3.854, 3.281, -10.919], [0.008, 3.281, -10.919], [5.776, 7.0, -9.752], [1.93, 7.0, -9.752], [1.93, 3.289, -9.443], [5.776, 3.289, -9.443], [3.853, 1.142, -8.884], [0.006, 1.142, -8.884], [1.925, 6.877, -7.419], [5.772, 6.877, -7.419], [5.771, 4.424, -7.388], [1.924, 4.424, -7.388], [3.847, 3.874, -6.129], [3.848, -0.034, -6.179], [0.001, 3.874, -6.129], [0.001, -0.034, -6.179], [3.846, 5.77, -4.76], [3.846, 1.923, -4.76], [0.0, 5.77, -4.76], [0.0, 1.923, -4.76], [5.77, 1.923, -3.4], [5.77, 5.77, -3.4], [1.923, 1.923, -3.4], [1.923, 5.77, -3.4], [5.77, 3.846, -2.04], [5.77, 7.693, -2.04], [1.923, 3.846, -2.04], [1.923, 7.693, -2.04], [0.0, 0.0, -0.68], [0.0, 3.846, -0.68], [3.846, 0.0, -0.68], [3.846, 3.846, -0.68], [0.0, 1.923, 0.68], [0.0, 5.77, 0.68], [3.846, 1.923, 0.68], [3.846, 5.77, 0.68], [1.923, 5.77, 2.04], [1.923, 1.923, 2.04], [5.77, 5.77, 2.04], [5.77, 1.923, 2.04], [1.923, 7.693, 3.4], [1.923, 3.846, 3.4], [5.77, 7.693, 3.4], [5.77, 3.846, 3.4], [3.846, 3.846, 4.76], [3.846, 0.0, 4.76], [0.0, 3.846, 4.76], [0.0, 0.0, 4.76], [3.845, 5.77, 6.123], [3.844, 1.923, 6.124], [7.691, 5.77, 6.123], [7.691, 1.923, 6.123], [5.768, 5.77, 7.472], [1.921, 5.77, 7.472], [1.921, 1.922, 7.473], [5.768, 1.922, 7.473], [1.92, 3.846, 8.829], [5.767, 7.692, 8.832], [1.921, 7.692, 8.832], [5.766, 3.846, 8.829], [3.844, 7.691, 10.352], [3.844, 3.846, 10.348], [7.69, 7.691, 10.352], [7.69, 3.846, 10.348], [5.768, 1.922, 10.925], [1.921, 1.922, 10.925], [5.767, 5.769, 10.928], [1.921, 5.769, 10.928], [3.843, 7.692, 13.095], [3.843, 3.842, 13.086], [7.689, 7.692, 13.095], [7.689, 3.842, 13.086], [5.766, 1.922, 13.771], [1.92, 1.922, 13.771], [5.766, 5.765, 13.769], [1.919, 5.765, 13.769], [7.689, 5.77, 15.401], [7.689, 1.922, 15.409], [3.842, 5.77, 15.401], [3.842, 1.922, 15.409], [5.765, 3.847, 16.049], [5.766, -0.004, 16.047], [1.919, 3.847, 16.049], [1.919, -0.004, 16.047], [7.688, 5.775, 18.273], [7.688, 1.913, 18.283], [3.842, 5.775, 18.273], [3.842, 1.913, 18.283], [5.765, 3.856, 18.947], [5.765, 7.68, 18.947], [1.919, 3.856, 18.947], [1.919, 7.68, 18.947]]}}], "notes_on_the_results": {"notes": ["at electron barriers under 0.11 eV the Fermi level is inside r²SCAN's own conduction band, whose electrons may hold the barrier up", "in its cell the two crystals have mixed, so the interface isn't abrupt: the barrier there is that of the mixed layer found, and not of the contact's own crystal and face, and the interface energy includes the heat of that reaction, as far as this thin cell and short search let it go", "the search could add or remove atoms at the chemical potentials given, as if from a reservoir, and the interface energy includes what that gained; had the two crystals been their only source, with pure elements left over, the same cells would give 0.51 J/m², or less if those elements reacted in turn"]}, "run_times": ["structure search with the learned potential PET-MAD, 8 runs (105 to 167 atoms): 315 to 944 s each on 16 vCPUs (AMD EPYC, Intel Xeon).", "r²SCAN relaxation in our DFT code (106 atoms): 76 s on 16 vCPUs (AMD EPYC).", "r²SCAN single point in our DFT code (106 atoms): 300 s on 16 vCPUs (AMD EPYC)."]}